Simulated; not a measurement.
{"property": "local vibrational modes of a defect", "host": "bulk 2H-WS₂", "formula": "WS2", "defect": "Cl on a site of S paired with an interstitial H", "symbol": "Cl_S–H_i", "charge": "-1", "space_group_of_the_host": "P6_3/mmc", "series": ["Local modes of an interstitial H paired with another defect, in bulk 2H-WS₂", "Local modes of Cl_S–H_i in bulk 2H-WS₂, by charge", "Local modes of Cl_S–H_i(-1) across hosts"], "method": "Every value is calculated by DFT, and not measured, in the plane-wave PAW program VASP 6.6.1, and is in the meta-GGA r²SCAN unless it's under another method's name. The cell has 72 sites, on the measured lattice (Schutte et al., Journal of Solid State Chemistry, 1987, doi:10.1016/0022-4596(87)90057-0), with one mean-value k-point, a cutoff of 500 eV and the PAW files Cl_GW, H_GW, S_GW and W_sv_GW. Its charge has a uniform background, and its forces no correction for that. Each run began with a rough one in PBEsol, from neutral atoms, whose mismatch in charge can set off a BRMIX warning there. The form and spin that it starts from were the lowest at this charge in HSE06, in a search of many sites, shapes and spins in our DFT code, on an earlier build, in which this charge is stable for some Fermi levels. That leaves out states whose carrier spreads into the host's bands. Such a search misses a lower form in about 4% of cases. r²SCAN relaxed that start, and moved the light atom (H#1) by ±0.02 Å along three axes. The other force constants began as the perfect supercell's in r²SCAN, with guessed springs for new bonds. Those that a local mode needs were then calculated, by further moves along it, until at least 95% of it lay along calculated moves. That analysis is by our own code. To compare methods, the screened hybrid HSE06 and the GGAs PBEsol and RPBE were each set to relax the defect in that cell, and to move it there along the highest of those modes, up to three (only the highest of a degenerate set), allowing for a small change in their shape. All keep that one lattice. Each method's own would change its values. There is no dispersion term, spin–orbit coupling, temperature or zero-point expansion of the lattice.", "lab_check": "For modes of H, r²SCAN passed a check against 43 measured lines, mostly stretches, in Si, Ge, III–V and II–VI compounds and oxides. Taking the anharmonic fundamental where one is given, it was 3.3% off on average and 12% at worst, and its changes between defects in one host were 15% off, with the right sign in all 61 that were over 3%. Ten of those stretches have only a harmonic value, which was 5% too high on average. With the same anharmonic shifts, HSE06 was about 4% off (mostly too high), PBEsol 6% (mostly too low) and RPBE 3%. Over both H and heavier atoms, 45 isotope shifts were 4.6% off. Most of the measured lines were read in abstracts, reviews and tables, and no mode in a gap of the host's bands was among them.", "known_error": "In 95 defects in oxides, nitrides and other crystals with wide gaps, a cell of about twice this size changed local modes by 0.5% on average and 2.6% at most, but for one that relaxed otherwise. A 2×2×2 k-mesh changed those of about 120 defects by 0.2% on average and 3% at most. Harder PAW files at 950 eV changed 115 defects' modes by 0.5% on average and 7% at most. Moving every atom changed three defects' by at most 0.2%. A mode near a band's edge can count as local in one cell and not in another, and one can be missed if it's weakly localised, above all in a gap, or if it lies mostly on a displaced neighbour. Under 1,000 cm⁻¹ HSE06's values, which come from its forces, are now and then rough. ", "definitions": "A local mode here lies outside the perfect crystal's phonon bands (over 1% above their top, or in a gap and 2.5% clear of them), and has at least 30% of its kinetic energy on the light atoms and their neighbours. The defect's other atoms may have modes of their own, which are given apart, and only where they were calculated and lie over 2% above the bands. The point group is that of the atoms within about 3 Å of the defect, to 0.05 Å. Modes that it makes degenerate are given as one, at their mean, since the cell's shape and its k-points can split them, and can lower the point group too. Wavenumbers are harmonic unless they're called anharmonic, and are for each element's commonest isotope. Whether a mode shows in infrared absorption or Raman scattering isn't calculated. A light atom's force constants and own wavenumbers are with every other atom held, along its three principal axes, and aren't lines of a spectrum. Its quartiles are those of the wavenumbers among which its kinetic energy along that axis is shared once all atoms move. Inside the host's bands these are rough, since they rest mostly on the perfect crystal's force constants, and are no sharp lines. A small v is a vacancy.", "structure_in_r²SCAN": {"shape": "One H lies between the sites, with 2 W at 1.80 to 1.81 Å and 1 Cl at 2.06 Å. One Cl lies 0.79 Å from a 3-fold site of S, with 1 H at 2.06 Å, 3 W at 2.53 to 3.24 Å and 7 S at 2.84 to 3.22 Å. Those two atoms are 2.06 Å apart.", "point_group": "Cs", "atoms_Å": {"H#1": "0.000 0.000 0.000", "W#2": "-0.878 -1.315 0.870", "W#3": "0.698 1.419 0.873", "Cl#4": "1.191 -0.687 -1.534"}, "largest_force_left_eV/Å": 0.009}, "electrons_in_r²SCAN": {"net_spin_μB": 1, "moments_in_the_atoms'_spheres_μB": {"W#2": 0.35, "W#3": 0.36}, "least_gap_within_one_spin_at_the_k_point_eV": 0.62, "energies_of_other_net_spins_above_it_unrelaxed_eV": {"3 μB": 1.47}}, "top_of_the_host's_phonon_bands_in_r²SCAN": "449 cm⁻¹, from the force constants of a perfect cell of 120 sites. Those lack the long-range field of the longest longitudinal optical waves, which may lie higher, or in a gap. Without that field a gap among the optical bands can also close, and a mode in it then isn't listed.", "local_modes": [{"r²SCAN_wavenumber_cm⁻¹": 1351, "degeneracy": 1, "lies": "201% above the host's phonon bands", "motion": "It mainly stretches W#2–H#1.", "shares_of_its_kinetic_energy": {"H#1": 0.99}, "moves_for_a_longest_of_1": {"H#1": "0.53 0.80 -0.27"}, "changes_of_bonds_with_those_moves": {"H#1–W#2": 0.98, "H#1–W#3": -0.71, "H#1–Cl#4": -0.24}, "direction_of_H#1's_move": "74° from the c axis", "isotopes_in_r²SCAN": [{"change": "D in place of H at H#1", "wavenumber_cm⁻¹": 960, "shift_cm⁻¹": -391.0, "ratio_of_H's_to_D's": 1.407}], "by_method_cm⁻¹": {"r²SCAN": 1351, "HSE06": 1315, "PBEsol": 1348, "RPBE": 1370}, "methods'_range_as_%_of_their_mean": 4.1}, {"r²SCAN_wavenumber_cm⁻¹": 1344, "degeneracy": 1, "lies": "199% above the host's phonon bands", "shares_of_its_kinetic_energy": {"H#1": 0.99}, "moves_for_a_longest_of_1": {"H#1": "-0.03 0.34 0.94"}, "changes_of_bonds_with_those_moves": {"H#1–W#2": -0.22, "H#1–W#3": -0.71, "H#1–Cl#4": 0.84}, "direction_of_H#1's_move": "20° from the c axis", "isotopes_in_r²SCAN": [{"change": "D in place of H at H#1", "wavenumber_cm⁻¹": 955, "shift_cm⁻¹": -388.8, "ratio_of_H's_to_D's": 1.407}], "by_method_cm⁻¹": {"r²SCAN": 1344, "HSE06": 1365, "PBEsol": 1289, "RPBE": 1312}, "methods'_range_as_%_of_their_mean": 5.8}, {"r²SCAN_wavenumber_cm⁻¹": 865, "degeneracy": 1, "lies": "93% above the host's phonon bands", "shares_of_its_kinetic_energy": {"H#1": 0.98}, "moves_for_a_longest_of_1": {"H#1": "-0.85 0.49 -0.21"}, "changes_of_bonds_with_those_moves": {"H#1–Cl#4": 0.52}, "direction_of_H#1's_move": "78° from the c axis", "isotopes_in_r²SCAN": [{"change": "D in place of H at H#1", "wavenumber_cm⁻¹": 619, "shift_cm⁻¹": -246.0, "ratio_of_H's_to_D's": 1.397}], "by_method_cm⁻¹": {"r²SCAN": 865, "HSE06": 880, "PBEsol": 813, "RPBE": 813}, "methods'_range_as_%_of_their_mean": 7.9}, {"r²SCAN_wavenumber_cm⁻¹": 263, "degeneracy": 1, "lies": "in the gap between the host's phonon bands, from 190 to 299 cm⁻¹", "motion": "It's mostly a motion of other atoms, with under a tenth of its kinetic energy on H#1.", "shares_of_its_kinetic_energy": {"Cl#4": 0.83}, "moves_for_a_longest_of_1": {"H#1": "0.42 -0.24 -0.10", "Cl#4": "-0.25 0.14 -0.96"}, "changes_of_bonds_with_those_moves": {"H#1–W#3": 0.1, "H#1–Cl#4": 0.13}, "isotopes_in_r²SCAN": [{"change": "³⁷Cl in place of ³⁵Cl at Cl#4", "wavenumber_cm⁻¹": 257, "shift_cm⁻¹": -6.0}]}, {"r²SCAN_wavenumber_cm⁻¹": 230, "degeneracy": 1, "lies": "in the gap between the host's phonon bands, from 190 to 299 cm⁻¹", "motion": "It's mostly a motion of other atoms, with under a tenth of its kinetic energy on H#1.", "shares_of_its_kinetic_energy": {"Cl#4": 0.81, "W#2": 0.02, "W#3": 0.02}, "moves_for_a_longest_of_1": {"H#1": "0.38 -0.22 -0.18", "W#2": "-0.06 -0.04 0.02", "W#3": "0.00 0.07 0.02", "Cl#4": "0.82 -0.48 -0.30"}, "changes_of_bonds_with_those_moves": {"H#1–W#2": 0.18, "H#1–W#3": 0.18, "H#1–Cl#4": 0.43}, "isotopes_in_r²SCAN": [{"change": "³⁷Cl in place of ³⁵Cl at Cl#4", "wavenumber_cm⁻¹": 225, "shift_cm⁻¹": -5.1}]}], "light_atoms_in_r²SCAN": [{"atom": "H#1", "neighbours_Å": {"W#2": 1.805, "W#3": 1.807, "Cl#4": 2.06}, "principal_axes": [{"axis": "0.53 0.80 -0.28", "force_constant_eV/Å²": 6.71, "own_wavenumber_cm⁻¹": 1345, "quartiles_cm⁻¹": [1350, 1350, 1350]}, {"axis": "0.03 -0.34 -0.94", "force_constant_eV/Å²": 6.63, "own_wavenumber_cm⁻¹": 1338, "quartiles_cm⁻¹": [1340, 1340, 1340]}, {"axis": "0.85 -0.49 0.20", "force_constant_eV/Å²": 2.72, "own_wavenumber_cm⁻¹": 857, "quartiles_cm⁻¹": [870, 870, 870]}], "harmonic_zero_point_energy_saved_by_D_meV": 64}], "bonds_by_method_Å": {"mean from H#1 to W#2 and W#3": {"r²SCAN": 1.806, "HSE06": 1.813, "PBEsol": 1.827, "RPBE": 1.818}}, "host_crystal": {"primitive_cell_Å": ["3.1530 0.0000 0.0000", "-1.5765 2.7306 0.0000", "0.0000 0.0000 12.3230"], "supercell_matrices": {"72 sites": [[-2, 2, 0], [-4, -2, 0], [1, 0, 1]]}}, "run_times": ["r²SCAN relaxation, force constants and local modes, in VASP, in the small cell (73 atoms): 6,098 s on 16 vCPUs (Intel Xeon).", "HSE06 relaxation and displacements, in VASP, in the small cell (73 atoms): 14,425 s on 32 vCPUs (AMD EPYC).", "PBEsol relaxation and displacements, in VASP, in the small cell (73 atoms): 1,123 s on 16 vCPUs (Intel Xeon).", "RPBE relaxation and displacements, in VASP, in the small cell (73 atoms): 820 s on 16 vCPUs (AMD EPYC).", "r²SCAN single point at another spin, in VASP, in the small cell (73 atoms): 240 s on 16 vCPUs (Intel Xeon)."]}